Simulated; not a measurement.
{"formula": "RhV2S4", "space_group": "C2/m", "property": "altermagnetism and spin splitting", "method": {"name": "r²SCAN", "program": "dft", "known_error": "Its classing of a given order agreed with a second analysis for all 137 antiferromagnets in our tests, so it is as sure as the calculated order and structure."}, "notes": ["In the calculated order, spins are opposed in half of the V–V pairs at 3.05 Å and in all at 3.40 Å. The real crystal's pattern can be another.", "The remaining notes are on the crystal's structure and ground state.", "Without a U, r²SCAN can turn an insulating sulfide or selenide with moments into a metal, as r²SCAN did GaV₄S₈ in our tests, though most such metals had no gap in HSE06 either.", "r²SCAN can give a metal moments that are too large, or that the real one lacks, and can choose the wrong order."], "caution": "The crystal's structure or ground state is in some doubt; see the notes after the results.", "values": {"is_altermagnet": false, "largest_spin_moment_within_a_sphere_μB": 1.56}, "structure": {"cell": {"a": 12.299, "b": 3.403, "c": 5.955, "beta": 115.83}, "sites": [["Rh", "2a", 0, 0, 0], ["V", "4i", 0.2628, 0, 0.3006], ["S", "4i", 0.113, 0, 0.4448], ["S", "4i", 0.3643, 0, 0.0212]], "relaxed_in": "r²SCAN", "starting_structure": "a calculated one, made by putting other elements into a structure from the Materials Project or the Crystallography Open Database and relaxing it with the learned potential PET-OMat"}, "ground_state": {"method": "r²SCAN", "program": "dft", "energy_above_hull_meV_per_atom": 43, "magnetic_order": "antiferromagnetic"}, "notes_on_the_results": {"notes": ["It isn't an altermagnet, since a translation takes one spin's atoms to the other's, which makes the two spins' bands the same at every k-point. None of the orders that were searched is one.", "The remaining notes are on the crystal's structure and ground state.", "A non-collinear magnetic order, of which none was calculated, is likely to be lower.", "In its magnetic order, a distortion strains the crystal by up to 0.2% and shifts atoms by up to 0.02 Å, which is averaged out in the structure that is given."]}}